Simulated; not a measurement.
{"formula": "Co2VO3(PO4)", "space_group": "Cm", "property": "effective masses", "method": {"name": "r²SCAN+U without spin–orbit coupling or phonons, as the bare bands' conductivity masses, averaged over each edge's carriers at 300 K", "program": "The DFT code and BoltzTraP2 26.3.1"}, "notes": ["A carrier's mass is the harmonic mean over directions.", "The distance to the next band is the least at one k-point, among the states within 0.1 eV of the edge.", "A density-of-states mass is that of one band with both spins which would hold as many carriers.", "The moments are held in their order, which a real crystal may have lost at 300 K. Another order, even of nearly the same energy, can halve or double a heavy mass.", "These masses can depend strongly on the U, and with the same U two codes differed by a quarter in one of our tests. Real carriers in such a crystal may hop as small polarons, which are left out.", "Coordinates of k are in the reciprocal axes of the conventional cell.", "The remaining notes are on the crystal's structure and ground state.", "In our tests on oxides, the gap in r²SCAN with a U missed measured ones by 0.5 eV on average, and was about as often too wide as too narrow.", "r²SCAN+U can choose the wrong magnetic order, or give one to a crystal that really has none."], "caution": "Some of these results are doubtful; see the notes after them.", "values": {"electron_mass_mₑ": 8.9, "electron_masses_by_direction_mₑ": {"along b": 5.3, "at 3° from a": 8.2, "at 3° from the normal to the ab plane": 39}, "electron_density_of_states_mass_mₑ": 7.9, "effective_density_of_conduction_states_at_300_K_per_cm3": 5.5e+20, "conduction_bottom_at": "Γ", "distance_to_the_next_conduction_band_of_its_spin_eV": 0.16, "distance_to_the_conduction_bottom_of_the_other_spin_eV": 0.08, "hole_mass_mₑ": 7.7, "hole_masses_by_direction_mₑ": {"at 3° from [10−1]": 5.5, "at 19° from [101]": 7.7, "along b": 13}, "hole_density_of_states_mass_mₑ": 6.9, "effective_density_of_valence_states_at_300_K_per_cm3": 4.5e+20, "valence_top_at": "zone-boundary point k = (0, 1, 0.5)", "distance_to_the_next_valence_band_of_its_spin_eV": 0.12, "distance_to_the_valence_top_of_the_other_spin_eV": 0.09}, "structure": {"cell": {"a": 6.364, "b": 8.432, "c": 4.773, "beta": 102.69}, "sites": [["Co", "4b", 0, 0.1906, 0], ["V", "2a", 0.2526, 0, 0.5962], ["P", "2a", 0.722, 0, 0.4071], ["O", "2a", 0.1181, 0, 0.2426], ["O", "2a", 0.5227, 0, 0.5426], ["O", "2a", 0.9134, 0, 0.6725], ["O", "4b", 0.2224, 0.3501, 0.2265], ["O", "4b", 0.2575, 0.171, 0.7883]], "relaxed_in": "r²SCAN+U (U = 2.3 eV on Co and 1 eV on V)", "starting_structure": "a calculated one from the Open Quantum Materials Database"}, "ground_state": {"method": "r²SCAN+U", "program": "dft", "energy_above_hull_meV_per_atom": 9, "magnetic_order": "ferromagnetic", "kind_of_order_is_decided_in_this_method": false}, "notes_on_the_results": {"notes": ["The remaining notes are on the crystal's structure and ground state.", "The magnetic order is undecided, since the lowest states are too close to rank with confidence."], "on_the_method": {"known_error": "We have no test on magnets or on bands as narrow as its electrons' and holes', whose masses depend strongly on the functional and the U, and whose real carriers often hop as small polarons."}}, "run_times": {"this_property": ["r²SCAN+U single point with band energies, 6 runs (11 atoms, 360 k-points, spin-polarised): from 18 s (bands at 1 k-point) to 51 s (bands at 288 k-points) on 16 vCPUs (AMD EPYC), summing to 3.3 min.", "BoltzTraP2, band interpolation and Boltzmann transport (11 atoms, 10 bands, 417 irreducible k-points): 16 s on 4 vCPUs (AMD EPYC).", "Together these used 54 vCPU-minutes."]}}